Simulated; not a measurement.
{"formula": "Sr2Pt4Ga3Ge", "space_group": "P-4m2", "property": "Bader charges", "method": {"name": "r²SCAN, with Bader's analysis of the density", "program": "our DFT code", "known_error": "In our tests on over 100 crystals, our DFT code's and VASP's mean charges of an element differed by 0.01 e in the median, and by about 0.3 e at most, in perchlorates, where our DFT code's match a calculation with all the electrons."}, "notes": ["Sites are numbered by element in the order of the structure's list, and are given only where an element's atoms differ by 0.05 e or more.", "A Bader charge is not an oxidation state: in a salt it's usually smaller, and in an alloy it also counts how the atoms share the space.", "Our own script averages the atoms' charges, and gives any maximum of the density on a bond between two like atoms of a non-metal or metalloid to those atoms.", "Electrons between the atoms, as in an electride, count as an atom's unless the density has a maximum there.", "The values leave out spin–orbit coupling."], "structure": {"cell": {"a": 4.45, "c": 9.978}, "sites": [["Sr", "2g", 0, 0.5, 0.248], ["Pt", "1a", 0, 0, 0], ["Pt", "1b", 0.5, 0.5, 0], ["Pt", "2g", 0, 0.5, 0.6239], ["Ga", "1c", 0.5, 0.5, 0.5], ["Ga", "2g", 0, 0.5, 0.8767], ["Ge", "1d", 0, 0, 0.5]], "relaxed_in": "r²SCAN", "starting_structure": "a calculated one from the Alexandria database"}, "values": {"mean_charges_e": {"Sr": 1.44, "Pt": -1.18, "Ga": 0.52, "Ge": 0.26}, "charges_of_unlike_sites_e": {"Pt1": -1.0, "Pt2": -1.0, "Pt3": -1.36}, "mean_basin_volumes_Å3": {"Sr": 17.7, "Pt": 25.4, "Ga": 14.6, "Ge": 17.0}}, "ground_state": {"method": "r²SCAN", "program": "our DFT code", "energy_above_hull_meV_per_atom": 4, "magnetic_order": "none"}, "run_times": {"this_property": ["Our DFT code, r²SCAN single point with Bader charges (10 atoms, 432 k-points): 45 s on 4 vCPUs (AMD EPYC)."]}}